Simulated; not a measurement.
{"formula": "SrNi4In2", "space_group": "I4/mcm", "property": "magnetic ground state among collinear orders", "method": {"name": "r²SCAN", "program": "dft", "known_error": "On metals of V to Ni other than oxides and halides in our tests, it told rightly whether a magnet has a net moment or is an antiferromagnet in 82 of 96, made strong magnets' net moments 14% too large on average, and gave moments to 13 of 22 that have no magnetic order. Its competing phases and elements may have used any of our builds. Put on one zero, their energies agreed within 0.13 meV per atom in nine of ten, but about one magnetic run in fifty ended in another state."}, "notes": ["The moments are spins alone, and a site's is that within a sphere whose radius is about 0.4 of its atom's shortest bond.", "Plain r²SCAN's moments in the antiferromagnetic metals that we tested were about right where the measured ones are large, but 1 to 2 μB too high where those are about 2 μB or less. Plain r²SCAN also gives moments, small or large, to many metals that have no magnetic order."], "caution": "Some of these results are doubtful; see the notes after them.", "structure": {"cell": {"a": 7.925, "c": 7.81}, "sites": [["Sr", "4a", 0, 0, 0.25], ["Ni", "16l", 0.1173, 0.6173, 0.1535], ["In", "8h", 0.3236, 0.8236, 0]], "relaxed_in": "r²SCAN", "starting_structure": "a calculated one from the Alexandria database"}, "values": {"magnetic_order": "antiferromagnetic", "kind_of_order_is_decided_in_this_method": false, "net_moment_μB_per_formula_unit": 0.0, "site_moments_μB": {"Ni": [0.35, -0.35]}, "list_of_orders": [{"order": "the ground state's order (spins opposed in half of the Ni–Ni pairs at 3.31 Å)", "energy_meV_per_magnetic_atom": -2.0}, {"order": "spins opposed in all of the Ni–Ni pairs at 3.31 Å", "energy_meV_per_magnetic_atom": 0.0}, {"order": "parallel spins", "energy_meV_per_magnetic_atom": 0}, {"order": "no moments", "energy_meV_per_magnetic_atom": 2.6}]}, "ground_state": {"method": "r²SCAN", "program": "dft", "energy_above_hull_meV_per_atom": 80}, "notes_on_the_results": {"notes": ["By their coarse meshes of k-points, the list's energies can be several meV off.", "The magnetic order is undecided, since the lowest states are too close to rank with confidence. One of them has a net moment of 1.0 μB per formula unit, and the values are for another. Spins are parallel out to 2.63 Å, and opposed in half of the Ni–Ni pairs at 3.33 Å and in none at 3.56 Å. The spins form (110) layers 1.3 to 3.0 Å apart, three up and three down. DFT often gives a metal weak moments that the real one lacks, so this one's may not be real.", "This is the lowest state found from 30 collinear starts. The list's distances and energies, per Ni, are from rougher runs with fewer k-points, on the structure relaxed from parallel spins. With the two compared states relaxed and with the full k-points, this state lies 1.3 meV per Ni below parallel spins.", "In its magnetic order, a distortion strains the crystal by up to 0.2%, which is averaged out in the structure that is given."]}}